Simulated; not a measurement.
{"formula": "BaSr7Ca4", "space_group": "Cm", "property": "Bader charges", "method": {"name": "r²SCAN, with Bader's analysis of the density", "program": "our DFT code", "known_error": "In our tests on over 100 crystals, our DFT code's and VASP's mean charges of an element differed by 0.01 e in the median, and by about 0.3 e at most, in perchlorates, where our DFT code's match a calculation with all the electrons."}, "notes": ["Sites are numbered by element in the order of the structure's list, and are given only where an element's atoms differ by 0.05 e or more.", "A Bader charge is not an oxidation state: in a salt it's usually smaller, and in an alloy it also counts how the atoms share the space.", "Our own script averages the atoms' charges, and gives any maximum of the density on a bond between two like atoms of a non-metal or metalloid to those atoms.", "Electrons between the atoms, as in an electride, count as an atom's unless the density has a maximum there."], "caution": "The crystal's structure or ground state is in some doubt; see the notes after the results.", "structure": {"cell": {"a": 22.611, "b": 4.061, "c": 14.172, "beta": 103.64}, "sites": [["Ba", "2a", 0, 0, 0], ["Sr", "2a", 0.0374, 0, 0.7336], ["Sr", "2a", 0.1465, 0, 0.2399], ["Sr", "2a", 0.3313, 0, 0.0043], ["Sr", "2a", 0.4737, 0, 0.2586], ["Sr", "2a", 0.6663, 0, 0.9736], ["Sr", "2a", 0.7431, 0, 0.4938], ["Sr", "2a", 0.8649, 0, 0.7474], ["Ca", "2a", 0.0788, 0, 0.4873], ["Ca", "2a", 0.2082, 0, 0.7346], ["Ca", "2a", 0.4137, 0, 0.5042], ["Ca", "2a", 0.8122, 0, 0.2558]], "relaxed_in": "r²SCAN", "starting_structure": "a calculated one from the Alexandria database"}, "values": {"mean_charges_e": {"Ba": 0.15, "Sr": 0.39, "Ca": -0.72}, "charges_of_unlike_sites_e": {"Sr1": 0.24, "Sr2": 0.41, "Sr3": 0.2, "Sr4": 0.41, "Sr5": 0.34, "Sr6": 0.68, "Sr7": 0.44, "Ca1": -0.69, "Ca2": -1.02, "Ca3": -0.23, "Ca4": -0.93}, "mean_basin_volumes_Å3": {"Ba": 54.7, "Sr": 45.5, "Ca": 64.8}}, "ground_state": {"method": "r²SCAN", "program": "our DFT code", "energy_above_hull_meV_per_atom": 76, "magnetic_order": "none", "kind_of_order_is_decided_in_this_method": false}, "notes_on_the_results": {"notes": ["The remaining notes are on the crystal's structure and ground state.", "A rougher run with a net moment of 2 μB held in the primitive cell lay 25 meV per atom lower, so a state with moments probably lies lower."]}, "run_times": {"this_property": ["Our DFT code, r²SCAN single point with Bader charges (12 atoms, 144 k-points): 27 s on 16 vCPUs (AMD EPYC)."]}}